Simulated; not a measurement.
{"property": "adsorption energy", "adsorbate": "aniline", "adsorbate_name": "aniline", "adsorbate_formula": "C6H7N", "surface": "dried amorphous SiO₂, with strained, exposed Si and 1.4 free OH per nm²", "series": ["Adsorption of ammonia and the primary amines, RNH2, on dried amorphous SiO₂, with strained, exposed Si and 1.4 free OH per nm², changing the group R", "Adsorption of substituted benzenes on dried amorphous SiO₂, with strained, exposed Si and 1.4 free OH per nm², changing the substituent", "Adsorption of aniline on amorphous SiO₂, changing how the surface is ended"], "definition": "The energy of the slab with one adsorbate, less those of the relaxed clean slab and the free adsorbate, so that a negative one means binding. It has no zero-point, thermal or spin–orbit term.", "method": "Plane-wave PAW DFT, with a dipole correction and Gaussian smearing of 0.01 eV, extrapolated to none. r²SCAN+rVV10 relaxed the slabs at a cutoff of 570 eV with the Γ point. rev-vdW-DF2, RPBE-D3, HSE06-D3 and ωB97M-V are self-consistent single points on those structures, at 510 eV (570 for ωB97M-V). D3 is the dftd3 library's, with zero damping for RPBE and Becke–Johnson damping for HSE06. The free adsorbate is in a box, at Γ, relaxed from a conformer that the learned potential OrbMol chose. The DFT code's cutoffs are the middle of a smooth edge, and its single points have its search for lower electronic states. The slab's runs have no spin, and that with the adsorbate was tested for a magnetic state.", "slab": "The slab was cut from a glass that the learned potential PET-MAD-S 1.6 quenched from the melt, and that r²SCAN+rVV10 relaxed to zero stress. Its lower part is held, and the cut bonds there are capped with H or OH. That potential chose which silanols to condense, and annealed the top, and r²SCAN+rVV10 then chose among several forms. Its cell has 58 O, 29 Si and 8 H, and one adsorbate on one side, which is 0.69 per nm².", "search": "The learned potential PET-MAD with D3 and another learned potential proposed poses from 240 starts and 64 further moves. DFT took a few steps in 10 trials, and went on to relax 5. The search was for the whole molecule, and didn't look for its reactions, whose products may lie much lower. Starts were put in contact, so a barrier may lie between the gas and a structure here.", "known_errors": "Against 14 measured energies of small molecules on hydroxylated silica, r²SCAN+rVV10 failed our check. It missed them by 0.51 eV on average (95% of their mean), mostly binding too strongly, and changes between like cases by 0.30 eV (326%). The other methods' errors in the energies were 83% in rev-vdW-DF2, 78% in RPBE-D3, 101% in HSE06-D3 and 93% in ωB97M-V. All but one of those cases set a powder against the best site of a small patch of glass, which has deep hollows and strained Si. They leave out additions across a Si–O bond, by a rule made after the first results. On quartz, the one crystal, r²SCAN+rVV10's error was 5%. In 76 adsorptions of molecules on silicon and, less often, its oxide and nitride, mostly weak ones, the mean differences from our values corrected to CCSD(T) were 8% (0.05 eV) for r²SCAN+rVV10, 10% for rev-vdW-DF2, 12% for ωB97M-V, 15% for RPBE-D3 and 17% for HSE06-D3. In 70 random cases, two searches that were at least as thorough as this one differed by over 0.05 eV in five (by up to 1.2 eV, or about 50%), and in a sixth only one of them found a minimum with the molecule whole. So a lower structure is missed in a few per cent or more. In 25 cases, 1.3 to 2 times the area moved the energy by 0.02 eV on average (1%), and 0.19 at most. In 27 cases on nine crystalline faces, a slab half as thick again moved it by 0.01 eV on average (1%) and 0.08 at most, but on rutile TiO₂(110) the thickness moved it by up to 0.3 eV (12%). ", "notes": ["This is one patch of 1.5 nm² of one glass, whose sites differ from each other and from other patches'. It has strained small rings, and hollows about 5 Å deep. Its two silanols are a vicinal pair, with no hydrogen bond. One top Si is strongly flattened, and may be unusually reactive.", "The energies here count from a higher, metastable form."], "in_r²SCAN+rVV10": {"geometry": {"about": "A bond here is a distance within 0.4 Å of the sum of two covalent radii, or 0.3 Å with H.", "binding": "Its N is bonded to 1 Si of the surface.", "bonds_to_the_surface": {"adsorbate N (which had bonds to 1 C and 2 H) to surface Si (which had bonds to 4 O)": {"ang": [1.92], "bond_index_ICOBI": [0.49]}}, "height_of_its_lowest_C_over_the_outermost_O_ang": 0.12, "its_most_changed_bonds_free_and_adsorbed_ang": {"C–N": [[1.39, 1.467]], "C–C": [[1.399, 1.386], [1.399, 1.387], [1.386, 1.391], [1.386, 1.388]], "N–H": [[1.007, 1.019], [1.007, 1.018]]}, "angles_free_and_adsorbed_deg": {"at its bonded N": [[112.3, 115.4, 115.4], [108.8, 109.0, 110.2]]}, "largest_move_in_the_slab_but_for_H_ang": {"O": 0.36}, "shortest_distance_to_its_periodic_images_ang": 6.41}, "parts_of_the_energy_eV": {"straining_the_slab": 0.97, "straining_the_adsorbate": 0.15, "between_its_periodic_images_without_the_slab": 0.0, "joining_the_two_in_those_shapes": -2.9}, "rVV10's_term_within_the_whole_eV": -0.43, "bader_charges_e": {"net_on_the_adsorbate's_atoms": 0.08, "at_its_closest_bonds_before_and_after": {"adsorbate N (which had bonds to 1 C and 2 H)": [-1.15, -1.28], "surface Si (which had bonds to 4 O)": [3.31, 3.32]}}, "dipole_of_the_free_adsorbate_debye": 1.7, "shift_of_the_vacuum_level_on_adsorption_eV": -0.93, "other_relaxed_structures": [{"binding": "Its N is bonded to 1 Si of the surface.", "closest_bonds": ["adsorbate N (which had bonds to 1 C and 2 H) to surface Si (which had bonds to 4 O), 1.92 Å"], "energy_from_the_same_zero_eV": -1.75}, {"binding": "No atom of it is within bonding distance of the surface. It accepts 1 hydrogen bond.", "energy_from_the_same_zero_eV": -0.92}], "structure": {"about": "In Å, from the slab's nearest atom, with z along the outward normal.", "cell_ang": [[12.048, 0.0, 0.0], [-0.184, 12.041, 0.0], [0.0, 0.0, 31.0]], "adsorbate": ["N 0.81 -0.13 1.73", "C 2.24 0.21 1.78", "C 2.62 1.51 1.46", "C 3.97 1.81 1.44", "C 4.92 0.85 1.78", "C 4.51 -0.42 2.13", "C 3.16 -0.76 2.12", "H 0.69 -1.10 2.05", "H 0.28 0.48 2.35", "H 1.88 2.25 1.20", "H 4.28 2.81 1.15", "H 5.98 1.10 1.76", "H 5.24 -1.17 2.41", "H 2.84 -1.76 2.37"], "nearest_atoms_of_the_slab": ["Si 0.00 0.00 0.00", "O -0.73 1.47 0.57", "O 0.95 -1.39 -0.45", "H 3.38 5.06 2.00", "O 2.60 4.78 1.52", "O 5.28 -2.99 0.48", "O 0.96 0.97 -0.97", "O -1.52 -0.83 0.15", "O 7.67 -1.37 0.52", "O 8.79 1.11 0.50", "O 4.38 4.12 -1.69", "Si 6.43 -2.09 -0.35", "O 2.85 -4.69 0.96", "Si 4.01 -3.96 0.00", "O 5.66 -0.90 -1.13", "O 3.09 -3.03 -0.95", "O 4.74 1.44 -2.13", "Si -2.06 2.28 0.22", "Si 1.05 1.73 -2.38", "Si 1.93 5.90 0.55", "O 2.39 2.61 -2.51", "Si 3.99 2.81 -2.61", "O 0.33 5.66 0.71", "Si 8.93 -0.44 -0.06", "Si 2.12 -1.83 -1.49", "O 3.14 -0.64 -1.91"]}}, "orbital_levels_from_the_vacuum_eV": {"about": "A thin slab's edges differ from a thick crystal's, and may be those of either face. An empty level within 1.2 eV of the vacuum is left out.", "r²SCAN+rVV10": {"clean_slab_over_the_whole_zone": {"highest_filled": -8.0, "lowest_empty": -2.19}, "free_adsorbate": {"highest_filled": -5.13}, "with_the_adsorbate_on_the_mesh": {"highest_filled": -6.6, "lowest_empty": -1.34, "shares_of_those_on_the_adsorbate": [0.93, 0.68]}}, "HSE06": {"clean_slab_over_the_whole_zone": {"highest_filled": -8.93, "lowest_empty": -2.01}, "free_adsorbate": {"highest_filled": -5.62}, "with_the_adsorbate_on_the_mesh": {"highest_filled": -7.03, "shares_of_those_on_the_adsorbate": [0.95]}}}, "runs_below": "They are those on the slab with its adsorbate, and any that ran out of memory. The references' had like inputs, and are left out with their warnings. The first steps were stopped after six on purpose, which the DFT code can call a failure.", "run_times": ["relaxations with a learned potential, and not DFT (109 atoms): 43 s on one shared H100.", "search for poses with the learned potential PET-MAD-S 1.6.0 and D3 (109 atoms): 1,619 s on 16 vCPUs (AMD EPYC).", "r²SCAN+rVV10 first steps from several poses in the DFT code, 3 runs (109 atoms): 176 to 451 s each on 8 vCPUs (AMD EPYC).", "r²SCAN+rVV10 relaxation, 5 runs (109 atoms): 109 to 431 s each on 8 vCPUs (AMD EPYC, Intel Xeon).", "r²SCAN+rVV10 single point, 3 runs (109 atoms): 251 to 336 s each on 8 vCPUs (AMD EPYC).", "rev-vdW-DF2 and RPBE single points (109 atoms): 36 s on 8 vCPUs (AMD EPYC).", "HSE06 single point (109 atoms): 19 s on one H200.", "ωB97M-V single point (109 atoms): 23 s on one H200."]}